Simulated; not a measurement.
{"formula": "ZnWN2", "space_group": "P6_3/mmc", "property": "point defect", "of": {"defect": "W vacancy"}, "method": {"name": "HSE06 supercell at one k-point, with the atoms held where r²SCAN left them after a search in PBEsol, and corrected for its size", "program": "VASP 6.6.1, with our DFT code for the band gap and the permittivities, and pydefect 0.10.1 for the correction"}, "notes": ["Charges from +2 to −4 were calculated, in a supercell of 96 atoms whose images lie 10.1 Å apart. There, at one mean-value k-point, away from Γ, VASP relaxed 30 defect structures with PBEsol, and then, with r²SCAN, the best at each charge that the defect held. A relaxation stops, often at its first step in the second functional, once it is predicted to gain under 4 meV more in the first or 8 meV in the second, and that gain is counted. One that runs out of steps may have up to 50 meV left. The size correction (after Kumagai and Oba) uses a static permittivity of 18 to 36 by axis.", "VASP then ran HSE06 on three of the defect's structures and on the perfect cell, with the atoms held. Those are the states that were stable in r²SCAN or might become so, and the hybrid hasn't tested any other charge. The valence-band top is the perfect cell's highest level, moved by r²SCAN's step from its k-point to the true top, and the gap of 1.0 eV is HSE06's by our DFT code. These values leave out spin–orbit coupling, which hardly changes the ground state's gap."], "caution": "Some of these results are doubtful; see the notes after them.", "values": {"host_band_gap_eV": 0.96}, "structure": {"cell": {"a": 2.904, "c": 10.768}, "sites": [["Zn", "2a", 0, 0, 0], ["W", "2c", "1/3", "2/3", 0.25], ["N", "4f", "1/3", "2/3", 0.6294]], "relaxed_in": "r²SCAN", "starting_structure": "a calculated one from the Open Quantum Materials Database"}, "ground_state": {"method": "r²SCAN", "program": "our DFT code", "energy_above_hull_meV_per_atom": 35, "magnetic_order": "none"}, "notes_on_the_results": {"notes": ["The study in r²SCAN has these doubts. A separate search, for the crystal's doping limits, found this defect lower, with a formation energy at the valence-band top of 5.02 eV at a charge of −3. So which charges are stable isn't settled, nor is any level or energy that this undercuts. With the Fermi level at the conduction-band bottom, Zn on W's site and a distant vacancy of Zn together cost 1.5 eV less, so there this vacancy may turn into such a pair. Whether a charge more positive than −3 is stable isn't known, since that turns on an energy that this method can't give. The hybrid ran only on its structures, so a level beside a charge of −2, −3 and −4 isn't settled here either.", "A carrier is widely spread in the hybrid. In so small a cell its exchange with itself and the size correction then make its level too deep, so that isn't settled. In our tests such acceptors came out 0.15 to 0.35 eV deeper than measured.", "As the Fermi level rises through the gap, the defect's charge seems to go from 0 to −1, then −2, then −4. (0/−1) isn't settled: at a charge of 0, a further hole may well be held like the one before it, but this method can't show by how much. (−1/−2) isn't settled, and came out 0.19 eV above the valence-band top and 0.77 eV below the conduction-band bottom. (−2/−4) isn't settled: at a charge of −3, the search for a trapped hole found only one that has at most a quarter of its orbital on any one atom, and whose depth this method can't give. Such a carrier can still be a small polaron that one atom shares with its neighbours. By r²SCAN or r²SCAN+rVV10, with the self-interaction taken out, most that we examined had over two thirds of their orbital on seven atoms. Whatever that state's energy, the charges −2 and −4 cross 0.44 eV above the valence-band top and 0.52 eV below the conduction-band bottom. The charge of −2 may not be stable at all, since the state at a charge of −3 may lie lower. It isn't known whether the defect can turn positive.", "Counting from the valence-band top, the study from r²SCAN's energies, in the same gap, has (0/−1) not settled; (−1/−2) not settled; (−2/−4) unsettled at 0.39 eV. Not all of that study's levels are settled.", "At a charge of −4, its 6 nearest N (at first 2.12 Å away) move about 0.15 Å outwards. At a charge of −2, its 6 nearest N (at first 2.12 Å away) move about 0.15 Å outwards. At a charge of −1, with one unpaired electron and 72% of the atoms' spin on four W, its 6 nearest N (at first 2.12 Å away) move about 0.15 Å outwards.", "At a charge of −1 a carrier has a wide orbital, which in so small a cell gains up to 0.14 eV too much by exchange with itself, so it may be bound that much less.", "At a charge of +2 at least one starting structure didn't settle, or rearranged the whole cell, and is left out. At a charge of −2 or above, the vacancy's holes can bond the anions around it in many ways. So further starting structures brought those anions together, or moved one towards the empty site. The most promising new structures, if any, were also relaxed in r²SCAN, and count where it finds them clearly lower. A still lower one isn't ruled out.", "In r²SCAN another spin lay about as low at a charge of −4. The hybrid wasn't run with that spin, so such a charge may be more stable than it seems here.", "The remaining notes are on the crystal's structure and ground state.", "Another structure of this formula, one built by analogy with a form of ZnMoN₂, in space group P6_3mc, lies 24 meV per atom below the crystal.", "In r²SCAN, a gap as narrow as this crystal's is often half the real one, or less."], "on_the_method": {"known_error": "This sort of defect wasn't checked systematically, but donors' levels deeper than 0.1 eV were 0.3 eV from measured ones on average, and anion vacancies' 0.5 eV."}}, "run_times": {"this_property": ["Our DFT code, r²SCAN single point (8 atoms, 192 k-points): 8 s on 4 vCPUs (Intel Xeon Platinum 8375C).", "Our DFT code, HSE06 single point with band energies (8 atoms, 243 k-points, bands at 2 k-points): 37 s on 16 vCPUs (AMD EPYC).", "Our DFT code, HSE06 single point (8 atoms, 243 k-points): 33 s on 16 vCPUs (Intel Xeon).", "Our DFT code, r²SCAN single point with band energies (8 atoms, 300 k-points, bands at 4 k-points): 6 s on 4 vCPUs (AMD EPYC).", "Our DFT code, r²SCAN DFPT Γ-point phonons, permittivity and Born charges with their ground state (8 atoms, 243 k-points, further k-points of its own for the field's response): 15 s on 16 vCPUs (AMD EPYC).", "pydefect, finite-size charge corrections, 38 runs: 2 to 5 s each on 4 vCPUs, summing to 1.9 min.", "Its runs, timed or not, include those on the perfect crystal, and the semilocal search for the defect's structures."]}}